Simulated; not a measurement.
{"material": "amorphous SiO₂/largely crystalline HfO₂ with an oxide layer of 50% Mo and 50% Ti", "family": "dipole layers between amorphous silica and largely crystalline hafnia", "design": {"dopant": "Mo", "codopant": "Ti", "share": 50}, "added_cations_1e14_per_cm2": {"Mo": 3.63, "Ti": 3.63}, "method": "Learned potentials made this structure. NEP89 quenched the two films, and PET-MAD relaxed them, and then, with every mass set to 25 u, melted the middle of the stack at 5000 K, held it at 3200 K for 4.5 ps, cooled it to 1400 K in 9 ps and then to 100 K, and relaxed it. r²SCAN at 500 eV (PAW, Γ point, dipole correction) then relaxed it for up to 12 steps, towards 0.12 eV/Å. Atoms tagged 0 stayed where the potentials put them, and those tagged 2 moved as one body. The undoped stacks' and crystalline oxides' values were calculated beforehand in the DFT code, with the same PAW files. A threshold shift is the vacuum step of a blank, which is the same stack with a layer of HfO₂, less this stack's.", "check_against_measurements": "This method missed its check: for six elements, differences between mean shifts were 0.32 V off, where 0.25 was allowed and predicting no change gives 0.44. That supports a large change's direction, and not its size. The other quantities are unchecked. No measured shift was compared for Mo. Measured with Ti alone, in other stacks: about +0.25 V for 1 nm of its oxide (Maeng et al., Applied Physics Letters 96, 082905, 2010).", "limits": "There is no silicon channel, gate metal or fixed charge, and the layer was put at the interface by hand. The potentials have no explicit long-range electrostatics. PET-MAD's energies favour large dipoles more than r²SCAN's do, so it probably exaggerates differences between layers. The slab's free faces can set its gap. The melt's height is fixed by an assumed volume for each oxide, which the added thickness mostly repeats.", "note": "This is one small glass. Its step scatters from glass to glass by 0.6 to 1.2 V, depending on the layer, so only the mean of many is a prediction. A state's shares are as the DFT code divides it among the atoms, and another division would give other shares.", "zero_of_the_shifts": "The blank only adds HfO₂ to HfO₂, which should shift nothing, yet its vacuum step lies 0.26 ± 0.05 V from that of the stack with no layer, for an unknown cause. So the zero of these shifts is unsure by about that much, and those from the blank were mostly more negative than the measured ones.", "threshold_shift_of_all_cells_V": {"mean": -0.268, "standard_error": 0.067, "cells": 127, "mean_from_the_stack_with_no_layer": -0.002}, "r2SCAN": {"vacuum_step_hafnia_less_silica_eV": -1.194, "slab_gap_eV": 2.149, "highest_filled_state_shares": {"Si": 0.0, "O": 0.95, "Hf": 0.05, "Ti": 0.0, "Mo": 0.0}, "lowest_empty_state_shares": {"Si": 0.01, "O": 0.39, "Hf": 0.01, "Ti": 0.04, "Mo": 0.56}, "threshold_shift_V": -0.314, "largest_force_left_eV_per_angstrom": 0.074, "dopants": {"Mo": {"effective_coordination_number": 4.24, "oxygen_bond_angstrom": 1.799, "share_of_its_oxygens_on_Si": 0.29, "share_of_its_oxygens_on_Hf": 0.47}, "Ti": {"effective_coordination_number": 4.1, "oxygen_bond_angstrom": 1.855, "share_of_its_oxygens_on_Si": 0.44, "share_of_its_oxygens_on_Hf": 0.5}}, "Si_O_Si_bridges": 40, "oxygens_on_one_Si": 16, "O_O_bonds": 0}, "structure_from_the_learned_potentials": {"cell_angstrom": [10.5, 10.5, 30.0], "elements": "Si O O O O O O Si O Si O O Si O Si Si O O O O O O O Si O Si Si Si O Si O O Si O Si O O O Si Si O O O O O O Si Si O O O O O O Si Si O O O O O Si Si O O O O Si O Si O Si O Hf Hf O Hf Hf Hf O O Hf Hf O O Hf Hf O Hf O O O O O O O Hf O Hf Hf O O O Hf O O O O O O Hf O O Hf O O O Hf O O O Hf O O O Hf O Hf O O O O O O O Hf Hf O Hf Hf O O O O O O Ti O O O O O O Ti Ti O Mo Mo O O O O O O Ti O O Mo O Mo O O", "tags": "0001010101010001011001101010100111000001011010011110001100101100101111101222212122212212112121222111122122112211111112222221122111212121122121111111111111111111111111111111", "positions_angstrom": [[4.192, 7.309, 6.363], [10.113, 2.678, 7.039], [5.676, 0.878, 5.241], [3.857, 5.681, 12.672], [7.445, 2.252, 6.746], [4.077, 0.275, 11.001], [2.158, 2.069, 6.517], [5.436, 9.936, 11.071], [2.629, 6.923, 6.135], [9.851, 6.141, 17.689], [1.363, 6.406, 8.463], [2.366, 6.688, 10.814], [7.486, 5.762, 8.697], [6.693, 7.176, 8.584], [5.198, 10.013, 6.06], [8.181, 0.325, 9.872], [8.448, 8.192, 6.496], [7.493, 5.151, 10.178], [8.268, 6.89, 11.954], [10.499, 6.681, 6.096], [5.989, 3.708, 5.373], [3.136, 4.078, 10.737], [10.358, 7.29, 10.378], [3.377, 1.341, 7.313], [10.168, 8.717, 12.56], [1.363, 6.176, 6.835], [9.282, 10.101, 12.653], [5.959, 2.256, 6.123], [6.53, 3.339, 18.69], [1.162, 3.162, 7.199], [6.44, 9.789, 7.081], [0.115, 6.084, 12.738], [1.367, 7.419, 9.765], [9.172, 0.173, 11.146], [8.837, 1.728, 7.343], [5.156, 6.067, 6.003], [8.263, 9.516, 8.899], [6.666, 4.734, 7.743], [5.213, 7.354, 9.201], [10.395, 4.472, 12.452], [4.788, 8.552, 5.456], [1.937, 10.165, 12.652], [4.773, 6.073, 10.111], [4.737, 2.256, 7.223], [5.489, 9.413, 12.618], [1.644, 3.34, 8.754], [6.424, 5.077, 6.149], [6.455, 9.253, 13.892], [9.409, 2.8, 15.914], [2.8, 1.218, 18.643], [9.797, 0.76, 13.662], [8.926, 6.031, 8.014], [8.643, 1.626, 8.951], [3.774, 10.405, 6.729], [3.212, 6.13, 14.076], [7.719, 5.366, 11.753], [4.245, 7.67, 7.96], [7.83, 5.786, 5.648], [6.685, 0.345, 10.544], [1.404, 4.589, 6.512], [0.563, 4.13, 11.037], [9.863, 7.262, 11.907], [8.938, 6.659, 6.503], [8.978, 0.225, 6.731], [5.27, 8.633, 10.158], [2.813, 1.052, 8.81], [8.796, 4.28, 12.259], [1.758, 3.28, 10.357], [1.621, 1.771, 10.927], [3.534, 5.609, 11.073], [4.26, 6.539, 15.255], [8.029, 9.513, 7.289], [7.996, 9.572, 21.008], [9.589, 1.527, 24.333], [4.341, 9.36, 23.232], [0.842, 7.921, 24.756], [6.09, 1.525, 24.333], [9.486, 0.673, 20.561], [9.589, 6.776, 24.332], [2.984, 9.84, 15.307], [2.591, 8.244, 22.939], [7.839, 9.363, 23.235], [2.59, 6.773, 24.329], [7.86, 4.273, 21.071], [0.837, 5.48, 24.698], [0.84, 4.11, 23.23], [9.505, 5.344, 20.583], [7.835, 5.483, 24.705], [2.802, 0.515, 20.596], [0.758, 4.566, 21.132], [7.841, 2.675, 24.759], [7.032, 0.066, 18.66], [6.09, 2.996, 22.944], [9.145, 7.629, 17.532], [7.841, 7.924, 24.759], [4.339, 7.921, 24.758], [7.839, 4.113, 23.233], [6.066, 10.328, 15.063], [6.108, 10.441, 20.639], [6.149, 3.129, 20.552], [9.127, 7.288, 20.27], [2.59, 2.993, 22.938], [4.338, 2.672, 24.757], [0.874, 8.164, 19.618], [7.835, 0.234, 24.708], [9.578, 0.274, 22.748], [0.358, 9.095, 15.014], [8.555, 10.499, 16.11], [0.842, 2.672, 24.757], [2.586, 0.269, 22.747], [2.76, 5.111, 20.474], [1.453, 3.131, 16.579], [4.282, 9.487, 21.141], [10.117, 9.501, 16.888], [0.907, 1.455, 20.415], [9.513, 2.299, 18.781], [1.264, 8.488, 17.596], [0.841, 9.36, 23.231], [9.589, 8.248, 22.944], [6.085, 0.273, 22.747], [0.837, 0.231, 24.7], [4.34, 4.111, 23.23], [2.587, 5.519, 22.746], [6.003, 8.421, 19.74], [2.366, 7.164, 20.414], [6.09, 6.773, 24.332], [6.084, 5.522, 22.746], [1.158, 2.379, 18.424], [4.376, 6.171, 19.545], [0.684, 9.515, 21.108], [4.34, 0.23, 24.703], [8.79, 5.093, 18.423], [6.091, 8.246, 22.944], [4.76, 1.454, 20.504], [9.578, 5.523, 22.746], [2.691, 10.069, 17.428], [7.937, 8.477, 19.16], [9.59, 2.997, 22.944], [2.59, 1.524, 24.33], [8.168, 3.3, 17.625], [4.34, 5.479, 24.702], [0.425, 6.187, 18.918], [2.208, 3.881, 19.084], [4.381, 4.06, 21.135], [7.345, 2.257, 13.856], [1.765, 9.004, 9.745], [4.16, 7.867, 19.609], [4.89, 3.48, 14.555], [0.905, 0.512, 17.12], [4.722, 0.3, 17.275], [6.181, 6.19, 17.222], [6.469, 5.02, 12.739], [6.334, 7.846, 14.686], [0.76, 4.197, 15.404], [2.413, 0.22, 10.34], [7.906, 9.591, 13.315], [1.874, 9.212, 14.075], [5.459, 7.435, 16.392], [2.466, 7.562, 13.678], [0.326, 3.59, 13.704], [6.72, 8.735, 17.107], [2.181, 5.152, 14.758], [2.682, 9.376, 19.353], [7.008, 1.875, 16.518], [8.707, 1.489, 14.965], [7.267, 4.403, 15.671], [7.538, 1.56, 20.797], [6.413, 0.205, 16.887], [9.614, 9.772, 18.961], [6.499, 3.822, 14.212], [10.305, 5.549, 16.285], [4.164, 8.157, 17.561]]}, "structure_after_r2SCAN": {"cell_angstrom": [10.5, 10.5, 30.0], "elements": "Si O O O O O O Si O Si O O Si O Si Si O O O O O O O Si O Si Si Si O Si O O Si O Si O O O Si Si O O O O O O Si Si O O O O O O Si Si O O O O O Si Si O O O O Si O Si O Si O Hf Hf O Hf Hf Hf O O Hf Hf O O Hf Hf O Hf O O O O O O O Hf O Hf Hf O O O Hf O O O O O O Hf O O Hf O O O Hf O O O Hf O O O Hf O Hf O O O O O O O Hf Hf O Hf Hf O O O O O O Ti O O O O O O Ti Ti O Mo Mo O O O O O O Ti O O Mo O Mo O O", "tags": "0001010101010001011001101010100111000001011010011110001100101100101111101222212122212212112121222111122122112211111112222221122111212121122121111111111111111111111111111111", "positions_angstrom": [[4.192, 7.309, 6.363], [10.113, 2.678, 7.039], [5.676, 0.878, 5.241], [3.99, 5.709, 12.622], [7.445, 2.252, 6.746], [4.155, 0.326, 10.969], [2.158, 2.069, 6.517], [5.484, 9.943, 11.064], [2.629, 6.923, 6.135], [10.102, 6.315, 17.589], [1.363, 6.406, 8.463], [2.416, 6.677, 10.794], [7.486, 5.762, 8.697], [6.693, 7.176, 8.584], [5.198, 10.013, 6.06], [8.226, 0.325, 9.865], [8.448, 8.192, 6.496], [7.545, 5.186, 10.194], [8.365, 6.982, 11.936], [10.499, 6.681, 6.096], [5.989, 3.708, 5.373], [3.174, 4.07, 10.74], [10.417, 7.354, 10.352], [3.377, 1.341, 7.313], [10.299, 8.786, 12.531], [1.363, 6.176, 6.835], [9.442, 10.182, 12.573], [5.959, 2.256, 6.123], [6.829, 3.503, 18.569], [1.162, 3.162, 7.199], [6.44, 9.789, 7.081], [0.228, 6.164, 12.709], [1.43, 7.435, 9.75], [9.315, 0.203, 11.053], [8.837, 1.728, 7.343], [5.156, 6.067, 6.003], [8.263, 9.516, 8.899], [6.666, 4.734, 7.743], [5.213, 7.354, 9.201], [10.502, 4.559, 12.418], [4.788, 8.552, 5.456], [2.087, 10.244, 12.564], [4.806, 6.045, 10.066], [4.737, 2.256, 7.223], [5.57, 9.443, 12.618], [1.644, 3.34, 8.754], [6.424, 5.077, 6.149], [6.625, 9.352, 13.828], [9.688, 2.905, 15.816], [3.092, 1.403, 18.533], [9.98, 0.853, 13.551], [8.926, 6.031, 8.014], [8.643, 1.626, 8.951], [3.774, 10.405, 6.729], [3.44, 6.237, 14.038], [7.813, 5.46, 11.752], [4.245, 7.67, 7.96], [7.83, 5.786, 5.648], [6.759, 0.332, 10.574], [1.404, 4.589, 6.512], [0.591, 4.189, 10.979], [9.962, 7.338, 11.888], [8.938, 6.659, 6.503], [8.978, 0.225, 6.731], [5.278, 8.625, 10.174], [2.813, 1.052, 8.81], [8.888, 4.39, 12.305], [1.784, 3.296, 10.351], [1.663, 1.796, 10.94], [3.585, 5.602, 11.05], [4.527, 6.65, 15.172], [8.029, 9.513, 7.289], [8.308, 9.768, 20.888], [9.906, 1.738, 24.206], [4.659, 9.571, 23.106], [1.16, 8.132, 24.63], [6.408, 1.736, 24.207], [9.788, 0.877, 20.448], [9.906, 6.987, 24.205], [3.25, 10.005, 15.192], [2.908, 8.455, 22.813], [8.156, 9.574, 23.109], [2.908, 6.984, 24.202], [8.164, 4.464, 20.952], [1.154, 5.692, 24.572], [1.158, 4.321, 23.104], [9.806, 5.527, 20.471], [8.152, 5.694, 24.579], [3.093, 0.688, 20.476], [1.065, 4.751, 21.001], [8.159, 2.886, 24.633], [7.361, 0.236, 18.548], [6.408, 3.207, 22.817], [9.431, 7.814, 17.421], [8.159, 8.136, 24.633], [4.657, 8.132, 24.631], [8.156, 4.324, 23.107], [6.284, 10.443, 14.992], [6.416, 10.637, 20.521], [6.452, 3.32, 20.434], [9.429, 7.472, 20.167], [2.908, 3.204, 22.812], [4.656, 2.883, 24.631], [1.167, 8.347, 19.493], [8.153, 0.445, 24.581], [9.896, 0.485, 22.622], [0.606, 9.231, 14.921], [8.796, 10.619, 16.011], [1.16, 2.883, 24.63], [2.903, 0.48, 22.62], [3.069, 5.304, 20.347], [1.743, 3.256, 16.456], [4.586, 9.678, 21.018], [10.407, 9.703, 16.798], [1.204, 1.65, 20.299], [9.817, 2.516, 18.666], [1.553, 8.675, 17.482], [1.158, 9.571, 23.105], [9.906, 8.459, 22.818], [6.403, 0.484, 22.621], [1.154, 0.442, 24.574], [4.658, 4.322, 23.104], [2.904, 5.73, 22.62], [6.301, 8.616, 19.62], [2.655, 7.339, 20.274], [6.408, 6.984, 24.206], [6.402, 5.733, 22.619], [1.469, 2.576, 18.319], [4.707, 6.368, 19.457], [1.029, 9.712, 20.981], [4.658, 0.441, 24.577], [9.034, 5.296, 18.342], [6.409, 8.457, 22.818], [5.066, 1.637, 20.38], [9.895, 5.734, 22.62], [2.994, 10.25, 17.313], [8.238, 8.651, 19.056], [9.907, 3.208, 22.818], [2.908, 1.735, 24.204], [8.454, 3.5, 17.502], [4.657, 5.69, 24.576], [0.705, 6.372, 18.788], [2.521, 4.088, 18.949], [4.689, 4.257, 21.006], [7.549, 2.391, 13.807], [1.866, 9.006, 9.741], [4.463, 8.06, 19.503], [5.151, 3.627, 14.697], [1.199, 0.689, 17.0], [5.019, 0.446, 17.208], [6.436, 6.302, 17.139], [6.567, 5.151, 12.757], [6.616, 7.948, 14.625], [0.973, 4.303, 15.32], [2.465, 0.236, 10.355], [8.033, 9.73, 13.19], [2.124, 9.322, 14.006], [5.732, 7.563, 16.318], [2.708, 7.672, 13.618], [0.529, 3.67, 13.624], [6.979, 8.868, 17.024], [2.376, 5.305, 14.728], [2.986, 9.556, 19.231], [7.294, 2.028, 16.427], [8.936, 1.619, 14.869], [7.604, 4.582, 15.591], [7.842, 1.75, 20.67], [6.707, 0.353, 16.798], [9.916, 9.954, 18.852], [6.726, 3.956, 14.212], [10.511, 5.648, 16.203], [4.422, 8.3, 17.455]]}, "run_times": ["melt and quench of 2 cells with the learned potential PET-MAD, 64 runs (172 atoms): 2,129 to 6,232 s each on 4 vCPUs (AMD EPYC, Intel Xeon).", "r²SCAN relaxation, 128 runs (172 atoms): 163 to 1,168 s each on 16 vCPUs (AMD EPYC, Intel Xeon).", "HSE06 single point, 4 runs (172 atoms): 788 to 1,011 s each on 16 vCPUs (AMD EPYC)."]}